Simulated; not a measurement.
{"formula": "AgCd3Hf3F20", "space_group": "P6_3/m", "property": "refractive index and optical absorption", "method": {"name": "r²SCAN by independent particles, moved to HSE06's gap, without excitons, local fields, phonons or spin–orbit coupling", "program": "dft", "known_error": "We have no test on magnets, and in our tests on 54 other crystals with direct gaps over 1.2 eV, it missed the refractive index measured below the gap by 3% on average."}, "notes": ["The onsets share the error of HSE06's gap. We have no test on such magnets, and in our tests on 44 magnetic insulators of 3d metals HSE06 missed the measured gap by 0.7 eV on average.", "The remaining notes are on the crystal's structure and ground state.", "r²SCAN can choose the wrong magnetic order, or give one to a crystal that really has none."], "caution": "Some of these results are doubtful; see the notes after them.", "values": {"refractive_index_at_long_wavelengths": 1.62, "electronic_permittivity": 2.64, "refractive_index_at_589_nm": 1.73, "refractive_index_at_589_nm_by_polarisation": {"across c": 1.52, "along c": 2.14}, "birefringence_at_long_wavelengths": 0.33, "birefringence_at_589_nm": 0.616, "abbe_number": 3.7, "onset_of_direct_absorption_at_1_per_μm_eV": 2.85, "onset_above_band_gap_eV": 0.0, "onset_of_direct_absorption_at_10_per_μm_eV": 2.85, "direct_absorption_at_589_nm_per_μm": 0, "efficiency_of_an_ideal_solar_cell_0.5_μm_thick_by_direct_absorption_percent": 6.4}, "structure": {"cell": {"a": 10.542, "c": 8.369}, "sites": [["Ag", "2a", 0, 0, 0.25], ["Cd", "6h", 0.1636, 0.4335, 0.25], ["Hf", "6h", 0.4154, 0.2778, 0.25], ["F", "2b", 0, 0, 0], ["F", "2c", "1/3", "2/3", 0.25], ["F", "6h", 0.0346, 0.7997, 0.25], ["F", "6h", 0.0592, 0.5859, 0.25], ["F", "6h", 0.2806, 0.0559, 0.25], ["F", "6h", 0.5504, 0.1843, 0.25], ["F", "12i", 0.1445, 0.4248, 0.5126]], "relaxed_in": "r²SCAN", "starting_structure": "a measured one from the Crystallography Open Database"}, "ground_state": {"method": "r²SCAN", "program": "dft", "energy_above_hull_meV_per_atom": 4, "magnetic_order": "antiferromagnetic"}, "notes_on_the_results": {"notes": ["Every transition is moved up by 1.90 eV, which makes the least direct gap 2.85 eV, as in HSE06. That is also its band gap.", "The transition across r²SCAN's least direct gap, at A, is allowed: its Kane energy 2|p|²/m is 1.30 eV, as a mean over polarisations (0.00 across c and 3.9 along c).", "Some polarisation reaches 1 per μm at 2.85 eV, and at 3.14 eV all of them do, a spread of 0.29 eV. By axis, it is first reached at 3.14 eV across c and 2.85 eV along c.", "Up to 10 eV, the mean ε₂, smoothed by 0.1 eV, has peaks of 4.7 at 2.9 eV and 0.86 at 9.7 eV.", "The mean indices, the absorption, its onsets and the efficiency are from n and k averaged over the three principal polarisations, whose permittivities are the eigenvalues of the complex tensor. The electronic permittivity is the mean of those eigenvalues in the static limit, and so needn't be the mean index squared.", "Sunlight (AM1.5G) offers 2.7 mA/cm² above the band gap of 2.85 eV, of which a film 500 nm thick on a mirror, with no reflection at its front, absorbs 2.7. With only the radiative loss of a perfect absorber with that gap, a film's efficiency would be 6.4%. That is as uncertain as the absorption near the edge.", "The shift exceeds the gap that it corrects, so the strength of the absorption near the edge is uncertain. Where that absorption is strong, the index is uncertain too, even at long wavelengths. In a magnet one shift for all transitions is crude, and those within an ion's own shell, which colour many such crystals, are missing.", "The remaining notes are on the crystal's structure and ground state.", "Without a U, the gap in r²SCAN of a compound with moments on an open d shell can be several times too narrow."]}, "run_times": {"this_property": ["HSE06 single point with band energies (54 atoms, 2×2×2 k-mesh, bands at 2 k-points, spin-polarised): 3.6 min on 32 vCPUs (Intel Xeon).", "r²SCAN single point with independent-particle optics (54 atoms, 80 k-points, 495 bands, k·p interpolation between the k-points, spin-polarised): 15 min on 16 vCPUs (Intel Xeon).", "r²SCAN single point with independent-particle optics (54 atoms, 80 k-points, 1 k-point for the optics, 100 empty bands, spin-polarised): 7.7 min on 16 vCPUs (Intel Xeon).", "Together these used 7.9 vCPU-hours."]}}